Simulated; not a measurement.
{"formula": "LiTl2SnBr6", "space_group": "P2_1/c", "property": "electric field gradients and quadrupole couplings", "method": {"name": "r²SCAN+rVV10", "program": "dft", "known_error": "In our tests on 74 crystals, none a known magnet or with a U, 83 quadrupole couplings lay typically 10% from the measured ones, but small ones can be far off, and in four salts with nearly degenerate d orbitals Fe's Mössbauer splittings were mostly 1.6 to 3 times too large."}, "notes": ["The gradients are for atoms at rest. Vzz is the tensor's principal value of largest size. A coupling is the size of eQVzz/h, for the isotope's tabulated quadrupole moment Q (Stone, IAEA, INDC(NDS)-0833, 2021). A site's number counts its element's sites in the structure's order.", "Spin–orbit coupling is left out, which can move the gradients at and beside Tl and Sn. In our tests it moved some heavy elements' by next to nothing, and Bi's in Bi₂Se₃ by over half.", "We haven't compared a gradient at Tl with measurement, so the known error doesn't cover it.", "The gradients are those of the magnetic state, whose order, uneven filling of the orbitals or slight distortion can give a site a gradient or an asymmetry that the structure's symmetry forbids. Where it makes a site's atoms differ, the largest is given. An NQR line leaves out the hyperfine field of that order, which would split it.", "The remaining notes are on the crystal's structure and ground state.", "r²SCAN+rVV10 can choose the wrong magnetic order, or give one to a crystal that really has none."], "caution": "Some of these results are doubtful; see the notes after them.", "values": {"sites": {"Li": {"Vzz_1e21_V_per_m2": -0.015, "asymmetry": 0.34, "isotope": "7Li", "quadrupole_coupling_size_MHz": 0.014, "highest_NQR_line_MHz": 0.007}, "Tl": {"Vzz_1e21_V_per_m2": -3.4, "asymmetry": 0.95}, "Sn": {"Vzz_1e21_V_per_m2": -0.95, "asymmetry": 0.75}, "Br1": {"Vzz_1e21_V_per_m2": 24.4, "asymmetry": 0.04, "Vzz_axis": "towards a neighbouring Sn", "isotope": "79Br", "quadrupole_coupling_size_MHz": 182, "highest_NQR_line_MHz": 91.2}, "Br2": {"Vzz_1e21_V_per_m2": 25.3, "asymmetry": 0.09, "Vzz_axis": "towards a neighbouring Sn", "isotope": "79Br", "quadrupole_coupling_size_MHz": 189, "highest_NQR_line_MHz": 94.5}, "Br3": {"Vzz_1e21_V_per_m2": 24.9, "asymmetry": 0.22, "Vzz_axis": "towards a neighbouring Sn", "isotope": "79Br", "quadrupole_coupling_size_MHz": 186, "highest_NQR_line_MHz": 93.7}}}, "structure": {"cell": {"a": 7.272, "b": 7.724, "c": 12.903, "beta": 123.94}, "sites": [["Li", "2a", 0, 0, 0], ["Tl", "4e", 0.2213, 0.0803, 0.7499], ["Sn", "2d", 0.5, 0, 0.5], ["Br", "4e", 0.148, 0.196, 0.4615], ["Br", "4e", 0.2729, 0.693, 0.465], ["Br", "4e", 0.3258, 0.0024, 0.2466]], "relaxed_in": "r²SCAN+rVV10", "starting_structure": "a calculated one from the Alexandria database"}, "ground_state": {"method": "r²SCAN+rVV10", "program": "dft", "energy_above_hull_meV_per_atom": 60, "magnetic_order": "antiferromagnetic"}, "notes_on_the_results": {"notes": ["By Löwdin's projections, Br1's p orbital along the axis of Vzz holds 1.66 electrons, and the two across it 1.86 each on average; Br2's p orbital along the axis of Vzz holds 1.65 electrons, and the two across it 1.87 each on average; Br3's p orbital along the axis of Vzz holds 1.66 electrons, and the two across it 1.87 each on average. These counts move charge from anions to cations, so they compare only between sites with like neighbours, and to about 0.03 electron. In our tests such counts followed large changes of a gradient, but not always those of about 10%.", "Where the asymmetry is near 1, Vzz's sign and axis say little.", "The remaining notes are on the crystal's structure and ground state.", "In r²SCAN+rVV10, a gap as narrow as this crystal's is often half the real one, or less."]}, "run_times": {"this_property": ["r²SCAN+rVV10 single point with electric field gradients, 2 runs (20 atoms, spin-polarised): 50 s (150 k-points) and 6.0 min (336 k-points) on 16 vCPUs.", "r²SCAN+rVV10 single point (20 atoms, 150 k-points, spin-polarised): 3.0 min on 16 vCPUs (Intel Xeon).", "Together these used 2.6 vCPU-hours."]}}